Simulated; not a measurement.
{"material": "perovskite CaTiO₃ with 1 La for Ca and 1 Li for Ca in 8 formula units, in the lowest arrangement found, stress-free", "wanted": "its permittivity, soft modes and gap, as a capacitor's dielectric", "series": ["perovskite ATiO₃ with 1 La for A and 1 Li for A in 8 formula units, in the lowest arrangement found, stress-free: A changes", "perovskite CaTiO₃ with 1 La for Ca in 8 formula units, made neutral, in the lowest arrangement found, stress-free: what makes it neutral changes", "perovskite CaTiO₃ with 1 M for Ca and 1 Li for Ca in 8 formula units, in the lowest arrangement found, stress-free: M changes", "perovskite CaTiO₃ with 1 La for Ca and 1 M for Ca in 8 formula units, in the lowest arrangement found, stress-free: M changes"], "method": "Plane-wave PAW DFT in VASP 6.6.1 (a patched build, r10), at 0 K and without spin, in a neutral periodic cell, Ca₆LaLiTi₈O₂₄. It has a cutoff of 600 eV, mostly the GW potentials, a correction for Pulay stress, and 8 k-points, moved a quarter of a step off Γ. The learned potential PET-MAD relaxed all 3 distinct arrangements of the added and missing atoms. It then searched for distortions from 40 shaken starts, and PBEsol relaxed its lowest 3 minima and went on from the lowest. Each functional relaxed the atoms and the lattice itself, and went on downhill wherever a vibration at Γ was unstable, alone or with a strain, whose stiffness was taken from the learned potential. So only distortions with this cell's period were tried. Force constants are by central differences: along all 117 directions in PBEsol, and along the soft and polar ones (20 in r²SCAN+rVV10 and 22 in the LDA) in the others, with PBEsol's between the rest. Optical permittivities and Born charges are by perturbation theory, which VASP doesn't have for meta-GGAs. So each permittivity that is labelled r²SCAN+rVV10 has that functional's structure and forces, but PBEsol's optical part and Born charges on that structure. For fields of 1 MV/cm, the atoms are relaxed at fixed strain under the field's forces on their zero-field Born charges, with the symmetry that the field leaves. Gaps are on a finer mesh through Γ. A hybrid's is for the r²SCAN+rVV10 structure, as PBEsol's gap there plus the hybrid's change from it on a coarse mesh. The dielectric-dependent hybrid is PBE0 with its share of exact exchange set to 1 over PBEsol's mean optical permittivity there.", "definitions": "Permittivities are relative and at fixed strain, for one domain with classical ions at 0 K, and have no part from moving walls, hopping defects or carriers. a, b and c are the conventional axes of the ideal perovskite structure, as this cell deforms them. Where it shears them, values along a, b and c are along the three perpendicular directions that lie nearest to them. A mean is a third of the trace. A numerical range is for every force constant being 0.1 eV/Å² stiffer or softer, and a permittivity is given as over a value where a direction that carries a dipole is too flat to resolve. The permittivity between two fields is the change in electric displacement over the change in field, each applied to the relaxed cell. An axis's soft mode is the lowest transverse vibration that gives at least a tenth of the ions' permittivity along it, or else the one that gives most. Where several give about a tenth, a slight change in the forces can change which that is. A negative frequency is an imaginary one. A polar distortion is one that allows a polarisation which the ions on their ideal sites wouldn't, and may be only a dopant's off-centring. Shifts are from the nearest ideal sites, less the anions' mean shift. Their polarisation has no part from the electrons, and includes that of the atoms that move around a dopant or vacancy, which isn't ferroelectricity. Space groups hold within 0.012 Å, and coordinations are Hoppe's effective ones. A cell's framework is the bonds of the cations on Ti's sites, up to 1.3 times each one's mean length. The cell counts as its phase while it keeps most of the ideal framework's bonds, gains few others, and keeps roughly its shape, so it may be tilted, distorted, or rebuilt around a dopant.", "known_errors": ["Against measurements, where the first method is judged by marks that were set beforehand. In these checks alone, a cell with any polar distortion counts as having a 1/ε of 0, since none of the measured crystals is ferroelectric.", "1/ε of titanates and KTaO₃ at room temperature, in r²SCAN+rVV10, PBEsol and the LDA: 5 values are off by a mean 46%, 61% and 32%, or with signs −43%, −61% and −12% (mark 20%). That misses. Scored again afterwards, with each polar cell's own permittivity: 5 values are off by a mean 36%, 42% and 32%, or with signs −33%, −41% and −12%.", "1/ε of rutile, titanates and BaZrO₃ under 50 K, in r²SCAN+rVV10, PBEsol and the LDA: 6 values are off by a mean 32%, 49% and 31%, or with signs −27%, −49% and −2.7% (mark 20%). That misses.", "1/ε between undoped oxides or their axes, in r²SCAN+rVV10, PBEsol and the LDA: 20 changes are off by 23%, 24% and 26% of their mean size (mark 50%); the sign is right in 20, 20 and 20 of 20 (mark 80%). That passes. Scored again afterwards, with each polar cell's own permittivity: 20 changes are off by 24%, 26% and 26% of their mean size; the sign is right in 20, 19 and 20 of 20.", "1/ε with doping or alloying, in rutile, perovskites and MgO, where Al in rutile has only a sign, in r²SCAN+rVV10, PBEsol and the LDA: 7 changes are off by 132%, 122% and 136% of their mean size (mark 50%); the sign is right in 8, 5 and 7 of 10 (mark 80%). That misses. Scored again afterwards, with each polar cell's own permittivity: 7 changes are off by 62%, 72% and 63% of their mean size; the sign is right in 8, 6 and 7 of 10.", "Whether a crystal, alloy or strained film is ferroelectric when cold, in r²SCAN+rVV10, PBEsol and the LDA: it's right in 17, 15 and 17 of 19 (mark 80%). That passes.", "SrTiO₃'s permittivity between ±1 MV/cm at room temperature, from a fit that is probably extrapolated, and which of two directions in rutile a field lowers more, in r²SCAN+rVV10, PBEsol and the LDA: 1 value is off by 39%, 54% and 17%, or with signs 39%, 54% and 17% (mark 30%); the sign is right in 1, 1 and 1 of 1 (mark 100%). That misses.", "Undoped oxides' soft modes at room temperature, in r²SCAN+rVV10, PBEsol and the LDA: 11 values are off by a mean 17%, 27% and 15%, or with signs −14%, −27% and −9% (mark 15%). That misses.", "Undoped oxides' lattice constants at room temperature, in r²SCAN+rVV10, PBEsol and the LDA: 12 values are off by a mean 0.2%, 0.3% and 1.2%, or with signs −0.2%, −0.3% and −1.2% (mark 0.5%). That passes.", "Undoped oxides' optical permittivity, which for the first method is PBEsol's on its structure, in r²SCAN+rVV10, PBEsol and the LDA: 7 values are off by a mean 15%, 16% and 15%, or with signs 15%, 16% and 15% (mark 10%). That misses.", "Undoped oxides' gaps, mostly optical ones, in HSE06, the dielectric-dependent hybrid, r²SCAN+rVV10, PBEsol and the LDA: 18 values are off by a mean 8%, 6%, 29%, 42% and 40%, or with signs −2.6%, 3.0%, −29%, −42% and −40% (mark 10%); 11 changes are off by 38%, 20%, 38%, 48% and 43% of their mean size (mark 50%); the sign is right in 10, 11, 10, 9 and 10 of 11 (mark 80%). That passes.", "Undoped CaTiO₃'s permittivity in r²SCAN+rVV10 is about 290 to 590 along its axes, against a measured 170 at room temperature (quoted by Železný and others).", "A ferroelectric cell's permittivity is that of one frozen domain. So a dopant or strain that makes it more polar can lower it here, and yet raise it at room temperature, by bringing the Curie point nearer. No such permittivity has a check against measurements.", "A finer k-mesh moved a soft mode's force constant by up to 0.1 eV/Å² in rutile, anatase and SrTiO₃, which is about 3% of a permittivity of 100, and 30% of one of 1,000. Equivalent axes can differ by as much. Four cases were repeated whole on finer meshes, which moved their gaps by under 1%.", "In the first 63 repeats in Quantum ESPRESSO, with other potentials, PBEsol's 1/ε differed by a median 3%. Soft crystals differed more: KTaO₃'s permittivity was about 330 here and 2,500 there, and BaO's 109 and 75.", "A doped cell is one arrangement, and not an average over them. So the arrangement, and the cell's shape, can decide the sign of a change, and of a trend with the share.", "The learned potential slightly favours polar forms. Of the first 135 cells that were searched again from another seed, two ended lower, by 1 and 4 meV per formula unit. "], "doubts": ["Some of these results are doubtful; see the notes after them."], "static_permittivity_along_a_b_c": {"r²SCAN+rVV10": [157, 52.9, 141], "PBEsol": [167, 51.3, 160], "LDA": [147, 54.9, 108]}, "mean_static_permittivity": {"r²SCAN+rVV10": 117, "PBEsol": 126, "LDA": 103}, "optical_permittivity_along_a_b_c": {"PBEsol on the r²SCAN+rVV10 structure": [6.17, 5.94, 6.19], "PBEsol": [6.15, 5.91, 6.18], "LDA": [6.26, 6.06, 6.24]}, "along a (the most polarisable axis in PBEsol)": {"static_permittivity's_numerical_range": {"r²SCAN+rVV10": [147, 169], "PBEsol": [156, 182], "LDA": [138, 157]}, "permittivity_between_fields_of_±1_MV_per_cm": {"r²SCAN+rVV10": 161, "PBEsol": 175, "LDA": 130}, "polarisation_gained_in_each_field_uC_per_cm2": {"r²SCAN+rVV10": [9.11, 19.23], "PBEsol": [9.37, 21.39], "LDA": [9.54, 13.22]}, "energy_stored_in_each_field_J_per_cm3": {"r²SCAN+rVV10": [4.01, 8.97], "PBEsol": [4.08, 9.49], "LDA": [4.28, 6.3]}}, "soft_mode_along_a_b_c_per_cm": {"r²SCAN+rVV10": [104, 213, 101], "PBEsol": [88, 213, 93], "LDA": [108, 246, 109]}, "its_share_of_the_ions'_permittivity": {"r²SCAN+rVV10": [0.18, 0.21, 0.27], "PBEsol": [0.14, 0.13, 0.32], "LDA": [0.34, 0.2, 0.1]}, "the_cell's_lowest_and_highest_optical_vibration_per_cm": {"PBEsol": [88, 802]}, "gap_eV": {"r²SCAN+rVV10": 2.9, "PBEsol": 2.53, "LDA": 2.52, "HSE06": 4.08, "dielectric-dependent hybrid": 4.02}, "dielectric-dependent_hybrid's_share_of_exact_exchange": 0.164, "space_group": {"r²SCAN+rVV10": "Pm, with a polar distortion", "PBEsol": "Pm, with a polar distortion", "LDA": "Pm, with a polar distortion"}, "a_b_c_A": {"r²SCAN+rVV10": [3.809, 3.838, 3.808], "PBEsol": [3.803, 3.837, 3.801], "LDA": [3.767, 3.793, 3.767]}, "angles_deg": {"r²SCAN+rVV10": [90.0, 90.0, 91.0], "PBEsol": [90.0, 90.0, 91.2], "LDA": [90.0, 90.0, 91.2]}, "volume_per_formula_unit_A3": {"r²SCAN+rVV10": 55.66, "PBEsol": 55.45, "LDA": 53.81}, "mean_polar_shift_of_Ti_along_a_b_c_A": {"r²SCAN+rVV10": [0.041, -0.098, 0.0], "PBEsol": [0.043, -0.104, 0.0], "LDA": [0.025, -0.085, 0.0]}, "polarisation_of_the_ions'_shifts_by_formal_charges_uC_per_cm2": {"r²SCAN+rVV10": 20.1, "PBEsol": 21.3, "LDA": 18.0}, "mean_angle_at_the_anions_that_join_octahedra_deg": {"r²SCAN+rVV10": 153.9, "PBEsol": 153.4, "LDA": 153.0}, "what_explains_them_in_r²SCAN+rVV10": {"by_element": {"Ca": {"mean_bond_A": 2.472, "shortest_bond_A": 2.31, "coordination": 7.8, "largest_shift_A": 0.32, "mean_PBEsol_born_charge_along_a_b_c_e": [2.39, 2.55, 2.45]}, "La": {"mean_bond_A": 2.51, "shortest_bond_A": 2.391, "coordination": 8.1, "largest_shift_A": 0.24, "mean_PBEsol_born_charge_along_a_b_c_e": [4.4, 4.02, 4.02]}, "Li": {"mean_bond_A": 2.088, "shortest_bond_A": 2.059, "coordination": 3.9, "largest_shift_A": 0.61, "mean_PBEsol_born_charge_along_a_b_c_e": [1.28, 1.08, 1.12]}, "Ti": {"mean_bond_A": 1.945, "shortest_bond_A": 1.842, "coordination": 5.8, "largest_shift_A": 0.17, "mean_PBEsol_born_charge_along_a_b_c_e": [6.71, 6.31, 6.8]}, "O": {"largest_shift_A": 0.54, "mean_PBEsol_born_charge_along_a_b_c_e": [-3.07, -2.96, -3.09]}}, "framework's_bonds": {"ideal": 48, "lost": 0, "new": 0}, "valence_edge": {"over_the_mean_potential_at_the_oxygen_cores_eV": 121.94, "elements'_shares": {"O": 0.95}}, "conduction_edge": {"over_the_mean_potential_at_the_oxygen_cores_eV": 124.85, "elements'_shares": {"Ti": 0.95}}}, "changes": {"from": "perovskite CaTiO₃, stress-free", "1000 over the mean static permittivity": {"r²SCAN+rVV10": 6.6, "PBEsol": 7.7, "LDA": 4.5, "methods_agree_on_the_sign": "yes", "note": "In PBEsol this change is only an estimate, since a direction in the cell that it's compared with is too flat to resolve. With a force constant of 0.02 eV/Å² there, 1000 over that cell's permittivity is 0.2, but it could be from 0 to 0.9."}, "the permittivity between fields of ±1 MV/cm along the most polarisable axis": {"r²SCAN+rVV10": -30.0, "PBEsol": -33.0, "LDA": -19.0, "methods_agree_on_the_sign": "yes"}, "the gap, in eV": {"r²SCAN+rVV10": 0.06, "PBEsol": 0.1, "LDA": 0.1, "HSE06": 0.11, "dielectric-dependent hybrid": 0.16, "methods_agree_on_the_sign": "yes"}}, "r²SCAN+rVV10_structure": {"cell_A": [[7.618, -0.068, 0.0], [-0.068, 7.675, 0.0], [0.0, 0.0, 7.616]], "fractional_positions": {"Ca": "0.9833 0.0172 0.0000; 0.9785 0.5189 0.0000; 0.0288 0.4884 0.5000; 0.4772 0.0108 0.0000; 0.5197 0.9804 0.5000; 0.5167 0.4698 0.5000", "La": "0.0129 0.9788 0.5000", "Li": "0.5378 0.4388 0.0000", "Ti": "0.2568 0.2503 0.2441; 0.2568 0.2503 0.7559; 0.2585 0.7389 0.2452; 0.2585 0.7389 0.7548; 0.7531 0.2477 0.2491; 0.7531 0.2477 0.7509; 0.7407 0.7372 0.2443; 0.7407 0.7372 0.7557", "O": "0.3110 0.2885 0.0000; 0.9987 0.2935 0.2071; 0.2080 0.0099 0.2112; 0.2041 0.2292 0.5000; 0.9987 0.2935 0.7929; 0.2080 0.0099 0.7888; 0.2136 0.7181 0.0000; 0.9942 0.7143 0.2866; 0.2837 0.5062 0.2969; 0.2715 0.8005 0.5000; 0.9942 0.7143 0.7134; 0.2837 0.5062 0.7031; 0.7131 0.2103 0.0000; 0.4992 0.2154 0.2961; 0.7850 0.0052 0.2820; 0.7860 0.2966 0.5000; 0.4992 0.2154 0.7039; 0.7850 0.0052 0.7180; 0.7906 0.7814 0.0000; 0.4967 0.8047 0.2219; 0.7010 0.5010 0.2071; 0.7042 0.7238 0.5000; 0.4967 0.8047 0.7781; 0.7010 0.5010 0.7929"}}, "notes_on_the_results": {"doubts": ["In r²SCAN+rVV10 and PBEsol a field of 1 MV/cm seems to switch the cell to another polarisation or form, which may even lie slightly lower, so the permittivity between the fields includes that jump, and may not be reversible.", "In r²SCAN+rVV10, PBEsol and the LDA the cell is polar, so its permittivity may be a frozen ferroelectric's, and far from that at room temperature."]}, "run_times": ["a search with the learned potential PET-MAD (40 atoms): 205 s on 16 vCPUs (Intel Xeon).", "PBEsol relaxation in VASP, 4 runs (40 atoms): 265 to 327 s each on 32 vCPUs (AMD EPYC).", "PBEsol forces on displaced atoms in VASP, 8 runs (40 atoms): 1,232 to 2,241 s each on 32 vCPUs (AMD EPYC, Intel Xeon).", "r²SCAN+rVV10 relaxation in VASP (40 atoms): 1,070 s on 32 vCPUs (AMD EPYC).", "PBEsol permittivity and Born charges by perturbation theory in VASP, 2 runs (40 atoms): 2,000 to 2,071 s each on 32 vCPUs (AMD EPYC, Intel Xeon).", "r²SCAN+rVV10 forces on displaced atoms in VASP, 6 runs (40 atoms): 700 to 1,231 s each on 32 vCPUs (Intel Xeon).", "r²SCAN+rVV10 relaxation under constant forces in VASP, 4 runs (40 atoms): 957 to 1,981 s each on 32 vCPUs (AMD EPYC, Intel Xeon).", "r²SCAN+rVV10 levels on a fine mesh in VASP (40 atoms): 762 s on 32 vCPUs (AMD EPYC).", "PBEsol relaxation under constant forces in VASP, 2 runs (40 atoms): 436 to 594 s each on 32 vCPUs (AMD EPYC, Intel Xeon).", "PBEsol levels on a fine mesh in VASP, 2 runs (40 atoms): 575 to 899 s each on 32 vCPUs (AMD EPYC).", "LDA relaxation in VASP (40 atoms): 966 s on 32 vCPUs (AMD EPYC).", "LDA forces on displaced atoms in VASP, 3 runs (40 atoms): 322 to 1,369 s each on 32 vCPUs (AMD EPYC, Intel Xeon).", "LDA permittivity and Born charges by perturbation theory in VASP (40 atoms): 2,005 s on 32 vCPUs (Intel Xeon).", "LDA relaxation under constant forces in VASP, 2 runs (40 atoms): 329 to 498 s each on 32 vCPUs (AMD EPYC, Intel Xeon).", "LDA levels on a fine mesh in VASP (40 atoms): 426 s on 32 vCPUs (Intel Xeon).", "HSE06 single point in VASP (40 atoms): 1,220 s on 32 vCPUs (AMD EPYC).", "dielectric-dependent hybrid single point in VASP (40 atoms): 1,521 s on 32 vCPUs (AMD EPYC)."]}